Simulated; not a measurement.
{"formula": "Mn3CrSe6", "space_group": "R-3", "property": "magnetic ground state among collinear orders", "method": {"name": "r²SCAN", "program": "dft", "known_error": "On metals of V to Ni other than oxides and halides in our tests, it told rightly whether a magnet has a net moment or is an antiferromagnet in 82 of 96, made strong magnets' net moments 14% too large on average, and gave moments to 13 of 22 that have no magnetic order. Its competing phases and elements may have used any of our builds. Put on one zero, their energies agreed within 0.13 meV per atom in nine of ten, but about one magnetic run in fifty ended in another state."}, "notes": ["The moments are spins alone, and a site's is that within a sphere whose radius is about 0.4 of its atom's shortest bond.", "A label such as Mn1 counts that element's sites, in the structure's order.", "The polarisation is averaged over about 0.1 eV.", "Without a U, r²SCAN can turn an insulating sulfide or selenide with moments into a metal, as r²SCAN did GaV₄S₈ in our tests, though most such metals had no gap in HSE06 either.", "r²SCAN can give a metal moments that are too large, or that the real one lacks, and can choose the wrong order."], "caution": "Some of these results are doubtful; see the notes after them.", "values": {"magnetic_order": "ferromagnetic", "kind_of_order_is_decided_in_this_method": true, "net_moment_μB_per_formula_unit": 15.0, "magnetisation_T": 0.83, "site_moments_μB": {"Mn1": 4.07, "Mn2": 3.85, "Cr": 3.22, "Se": -0.14}, "spin_polarisation_at_fermi_level_percent": 100, "whole_band_gap_of_the_insulating_spin_eV": 1.17, "list_of_orders": [{"order": "parallel spins", "energy_meV_per_magnetic_atom": 0}, {"order": "Cr opposed to Mn (spins opposed in all of the Cr–Mn2 pairs at 3.11 Å, none of the Mn1–Mn2 pairs at 3.70 Å, all of the Cr–Mn2 pairs at 4.65 Å and all of the Cr–Mn1 pairs at 4.74 Å) (2.5 μB on Cr)", "energy_meV_per_magnetic_atom": 73}, {"order": "spins opposed in none of the Cr–Mn2 pairs at 3.11 Å, 1/3 of the Mn1–Mn2 pairs at 3.70 Å, 1/3 of the Cr–Mn2 pairs at 4.65 Å and 1/3 of the Cr–Mn1 pairs at 4.74 Å", "energy_meV_per_magnetic_atom": 84}]}, "structure": {"cell": {"a": 6.409, "c": 17.777}, "sites": [["Mn", "3a", 0, 0, 0], ["Mn", "6c", 0, 0, 0.325], ["Cr", "3b", 0, 0, 0.5], ["Se", "18f", 0.004, 0.3238, 0.5855]], "relaxed_in": "r²SCAN", "starting_structure": "a calculated one from the Alexandria database"}, "ground_state": {"method": "r²SCAN", "program": "dft", "energy_above_hull_meV_per_atom": 42}, "notes_on_the_results": {"notes": ["By their coarse meshes of k-points, the list's energies can be several meV off.", "This is the lowest state found from 14 collinear starts. The list's distances and energies, per Mn or Cr atom, are from rougher runs with fewer k-points, on the structure relaxed from parallel spins. With the two compared states relaxed and with the full k-points, the best other state lies 55 meV per Mn or Cr atom higher. The list leaves out further states, from +87 up.", "The Mn ions lie on a symmetry axis and, by a rough count from the net moment, may have their d level partly filled, and no run started from a Jahn–Teller distortion that alternates from ion to ion. So r²SCAN could have missed a gap that needs such a distortion, or an order of the orbitals or charges.", "It is a half-metal, with its gap in the minority spin."]}}